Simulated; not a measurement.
{"title": "On α-AlF₃(01-12) at its fivefold site, one Al atom takes 3 Me₂amd in exchange for the surface's halide", "sort": "ligand exchange", "process": "A model of a step in thermal atomic layer etching. Materials and reagents are varied systematically, so this pair needn't be a known or workable etch.", "surface": "α-AlF₃(01-12) at its fivefold site. The reacting atom is one of the top Al atoms, chosen for its low coordination. It starts with 5 F as neighbours, of which no F is terminal.", "notation": "Each energy is that of its equation's right side less the left, so it's negative where energy is released. What isn't in square brackets is a gas. Me₂amd is N,N'-dimethylacetamidinate.", "series": [{"series": "On fluorides and fluorinated surfaces, a metal atom takes 3 Me₂amd in exchange for the surface's halide", "what_changes": "the surface", "here": "α-AlF₃(01-12) at its fivefold site"}, {"series": "On surfaces of AlF₃, a metal atom takes 3 Me₂amd in exchange for the surface's halide", "what_changes": "the face or the site", "here": "α-AlF₃(01-12) at its fivefold site"}, {"series": "On the fivefold site of the (01-12) face of a trifluoride of corner-sharing octahedra, a metal atom takes 3 Me₂amd in exchange for the surface's halide", "what_changes": "the compound", "here": "AlF₃"}, {"series": "On α-AlF₃(01-12) at its fivefold site, one Al atom takes 3 of an anionic ligand in exchange for the surface's halide", "what_changes": "the ligand", "here": "Me₂amd"}, {"series": "On α-AlF₃(01-12) at its fivefold site, one Al atom takes one Me₂amd after another", "what_changes": "their number", "here": 3}, {"series": "On fluorides and fluorinated surfaces, a metal atom takes as many Me₂amd as its valence", "what_changes": "the surface", "here": "α-AlF₃(01-12) at its fivefold site"}], "method": {"slab": "The slab was cut from the crystal, at r²SCAN+rVV10's lattice, as a stoichiometric and nonpolar one whose ending the learned potential PET-MAD chose. Both its sides were relaxed in r²SCAN+rVV10 before its lowest atoms were held. For this record DFT relaxed all but the 56 held atoms of the slab's 192 (Al₄₈F₁₄₄), in a periodic cell of 13.87 by 13.87 Å at 88° (1.92 nm²) that is 30 Å high.", "dft": "Plane-wave PAW DFT in our DFT code, with a cutoff of 570 eV (around which the plane waves fade out), the Γ point alone, Gaussian smearing of 0.02 eV and a dipole correction. Each gas is one molecule in a box, at the same cutoff. Structures were converged on r²SCAN+rVV10's own forces, to 0.03 eV/Å unless a doubt says otherwise, by our optimiser, in which a learned potential only chooses the next point. Each energy is then a single point with a search for lower electronic states, magnetic ones included. The values in HSE06-D3(BJ), rev-vdW-DF2, RPBE and ωB97M-V are such single points on r²SCAN+rVV10's structures, and not those methods' own minima or saddles. RPBE has no dispersion term, so can put a state that dispersion binds, as it does a large adsorbed molecule, far too high.", "search": "Each changed surface was searched with the potential PET-MAD-S 1.6, learned from r²SCAN without spin, with D3(BJ) added, in 432 to 576 relaxations from random starts, short hot dynamics, ligands placed anew and hops of anions. Only forms in which every ligand is whole and bonded to the reacting atom, and no other metal atom has moved by over 1.6 Å, were counted. Those counts include a deeper search, from new starts and with more moves of anions, for the surface with 2 Me₂amd on its Al atom and 2 F fewer, the surface with 3 Me₂amd on its Al atom and 3 F fewer and the surface without its Al atom and 3 F. The vacancy was also searched without the limit on moves. More starts were then made from these states' forms and their relatives' (with other ligands, or more or fewer, on this slab or a like one), and most were first relaxed and ranked with a second learned potential. Such a start led DFT to the given form of [the surface with 2 Me₂amd on its Al atom and 2 F fewer] and [the surface without its Al atom and 3 F, with its other metal atoms free to change sites]. This record's counts and times leave out that ranking, and the starts that weren't kept. Molecules' shapes and spins were searched with the learned potential OrbMol-v2. DFT relaxed the lowest one or few of each, and its own lowest is given. A lower form may exist.", "crystal": "The bulk crystal is AlF₃ in the space group R-3c, relaxed in r²SCAN+rVV10, with a 5×5×5 mesh of k-points."}, "known_errors": ["This sort missed our check against the temperatures at which chlorosilanes and TiCl₄ begin to etch fluoride powders, which tests only an order. Over 17 cases, the energy of an atom's whole removal from one flat face in r²SCAN+rVV10 put 28 of 38 like pairs (74%) in the measured order, where the mark was 75% and chance gives 50%. Those cases rest on seven slabs, and no other ligand or sort of surface was tested.", "A search with twice the effort and another seed led DFT to a form of one of the changed surfaces over 0.1 eV lower in 11 of 46 repeated cases (by up to 1.33 eV). Those repeats were made without any deeper search. On halides, slabs with 1.5 to 2.1 times the atoms changed 12 cases' energies by 0.076 eV on average (2.1% of their mean size), and by at most 0.22. VASP, on the same structures and where it found the same total moments, changed 26 cases' energies by 0.035 eV on average (1.3% of their mean size), and by at most 0.18. A finer k-mesh changed 24 cases' energies by 0.007 eV on average (0.2% of their mean size), and by at most 0.08.", "With two or more ligands on the atom, one search alone can miss a far lower form. ", "Molecules and crystals passed our check of the changes between like cases, against measured or tabulated enthalpies, which include the vibrations that these energies lack. r²SCAN+rVV10's mean errors, with their shares of the enthalpies' mean size, were 0.17 eV (5%) for 19 sublimations of halides, 0.10 eV (9%) for 13 gaseous dimers and adducts, 0.31 eV (33%) for 9 gas reactions that each exchange two to four F for Cl (half of it from InF₃ alone) and 0.33 eV (35%) for 4 reactions that form gaseous acetylacetonates. In the first two groups its values mostly lie above the enthalpies. On r²SCAN+rVV10's structures the four shares were 4, 8, 50 and 52% in HSE06-D3(BJ); 11, 10, 39 and 46% in rev-vdW-DF2; 43, 42, 41 and 53% in RPBE; 4, 5, 35 and 24% in ωB97M-V.", "Energies are electronic ones, extrapolated to no smearing, with no zero-point, thermal or entropy terms and no spin–orbit coupling. They hold for this slab and coverage, and the slab's size wasn't varied for this case.", "These are differences between minima. No barrier was calculated, nor any decomposition of the ligands, and each gas is the one written molecule, though some would condense or form larger ones."], "values": [{"quantity": "energy to take up the last ligand from its acid", "definition": "[the surface with 2 Me₂amd on its Al atom and 2 F fewer] + H(Me₂amd) → [the surface with 3 Me₂amd on its Al atom and 3 F fewer] + HF", "eV": {"r²SCAN+rVV10": 1.1, "HSE06-D3(BJ)": 0.91, "rev-vdW-DF2": 0.88, "ωB97M-V": 1.04}}, {"quantity": "energy for the atom to leave with its ligands", "definition": "[the surface with 3 Me₂amd on its Al atom and 3 F fewer] → [the surface without its Al atom and 3 F] + Al(Me₂amd)₃", "eV": {"r²SCAN+rVV10": 4.76, "HSE06-D3(BJ)": 4.09, "rev-vdW-DF2": 3.85, "RPBE": -0.11, "ωB97M-V": 4.81}, "agreement": "The 4 methods with dispersion agree on the sign, and span 0.96 eV, or 20% of r²SCAN+rVV10's value. RPBE, without dispersion, has the opposite sign to r²SCAN+rVV10."}, {"quantity": "energy for the atom to leave as its plain halide", "definition": "[the starting surface] → [the surface without its Al atom and 3 F] + AlF₃", "eV": {"r²SCAN+rVV10": 5.7, "HSE06-D3(BJ)": 5.23, "rev-vdW-DF2": 4.76, "RPBE": 3.24, "ωB97M-V": 5.46}, "agreement": "The 4 methods with dispersion agree on the sign, and span 0.94 eV, or 16% of r²SCAN+rVV10's value. RPBE, without dispersion, has the same sign as r²SCAN+rVV10."}, {"quantity": "energy of the whole removal from this site", "definition": "[the starting surface] + 3 H(Me₂amd) → [the surface without its Al atom and 3 F] + Al(Me₂amd)₃ + 3 HF", "eV": {"r²SCAN+rVV10": 6.63, "HSE06-D3(BJ)": 5.96, "rev-vdW-DF2": 5.68, "RPBE": 4.79, "ωB97M-V": 6.41}, "agreement": "The 4 methods with dispersion agree on the sign, and span 0.95 eV, or 14% of r²SCAN+rVV10's value. RPBE, without dispersion, has the same sign as r²SCAN+rVV10."}, {"quantity": "energy of the vacancy's healing", "definition": "[the surface without its Al atom and 3 F] → [the surface without its Al atom and 3 F, with its other metal atoms free to change sites]", "eV": {"r²SCAN+rVV10": -0.71, "HSE06-D3(BJ)": -0.54, "rev-vdW-DF2": -0.72, "RPBE": -0.78, "ωB97M-V": -0.74}, "agreement": "The 4 methods with dispersion agree on the sign, and span 0.20 eV, or 28% of r²SCAN+rVV10's value. RPBE, without dispersion, has the same sign as r²SCAN+rVV10."}, {"quantity": "energy of the whole removal from the bulk crystal", "definition": "[one Al atom's share of the bulk crystal] + 3 H(Me₂amd) → Al(Me₂amd)₃ + 3 HF", "eV": {"r²SCAN+rVV10": 4.37, "HSE06-D3(BJ)": 3.87, "rev-vdW-DF2": 3.76, "RPBE": 3.36, "ωB97M-V": 4.2}, "agreement": "The 4 methods with dispersion agree on the sign, and span 0.61 eV, or 14% of r²SCAN+rVV10's value. RPBE, without dispersion, has the same sign as r²SCAN+rVV10."}], "notes": ["In the search for the surface with 2 Me₂amd on its Al atom and 2 F fewer, the learned potential met a form 2.48 eV below the given one, in which a ligand was no longer bonded to the reacting atom, and which DFT didn't calculate. That form was passed over, so the state may be metastable.", "In the search for the surface with 3 Me₂amd on its Al atom and 3 F fewer, the learned potential met a form 2.32 eV below its own lowest, in which a ligand was no longer bonded to the reacting atom, and which DFT didn't calculate. That form was passed over, so the state may be metastable.", "With 3 Me₂amd, the Al atom has moved 2.1 Å from its site, and is already partly removed.", "The energies of leaving and removal are to the vacancy at the atom's own site. Adding the energy of healing gives them once its neighbours have moved."], "states": {"about": "All of these are r²SCAN+rVV10's, unless a key names another method. An atom's number is its place in the cell, and a bonded neighbour is any atom within about 1.3 times the sum of the covalent radii. A slab's gap and edges are those of the whole thin slab at its k-points, surface states and underside included, so they aren't the material's own. Where a molecule has no bound empty level, its LUMO is a state of its box. The dipole is the whole cell's, and is positive where its positive end is on top. Numbers differ from state to state. Positions are those of the reacting atom, its ligands and their bonded neighbours, or of the atoms around a vacancy, with the vacuum along +z.", "each": [{"state": "the starting surface", "formula": "Al₄₈F₁₄₄", "bonded_neighbours_Å": {"Al16": "F102 1.73, F103 1.75, F101 1.76, F100 1.76, F104 1.76"}, "bonds_that_tie_it_to_the_surface_Å": {"Al16": [1.73, 1.75, 1.76, 1.76, 1.76]}, "bader_charges_e": {"Al16": 2.66}, "gap_eV": {"r²SCAN+rVV10": 6.76, "HSE06-D3(BJ)": 8.2}, "band_edges_from_the_vacuum_eV": {"r²SCAN+rVV10": {"highest_filled": -10.18, "lowest_empty": -3.42}, "HSE06-D3(BJ)": {"highest_filled": -11.37, "lowest_empty": -3.17}}, "dipole_e_Å": 0.0, "positions_Å": "Al16 10.92 3.88 14.53; F100 12.66 4.09 14.42; F101 10.80 5.52 15.13; F102 10.51 4.20 12.88; F103 9.29 3.56 15.10; F104 11.20 2.14 14.41"}, {"state": "the surface with 2 Me₂amd on its Al atom and 2 F fewer", "formula": "Al₄₈C₈H₁₈N₄F₁₄₂", "other_starts_relaxed_by_dft_lie_higher_by_eV": [0.22, 0.22, 0.51], "bonded_neighbours_Å": {"Al16": "F102 1.78, F100 1.80, F103 1.84, F101 1.98, N191 2.03, N210 2.26"}, "bonds_that_tie_it_to_the_surface_Å": {"Al16": [1.78, 1.8, 1.84, 1.98]}, "ligands'_bonds_to_metal_atoms_Å": ["Me₂amd: N191–Al16 2.03, N195–Al18 1.92", "Me₂amd: N206–Al31 1.96, N210–Al15 2.07, N210–Al16 2.26"], "rise_from_its_starting_place_Å": 0.52, "bader_charges_e": {"Al16": 2.62, "N191": -1.38, "N195": -1.45, "N206": -1.41, "N210": -1.39, "sum over the ligands": -1.52}, "gap_eV": {"r²SCAN+rVV10": 3.96, "HSE06-D3(BJ)": 5.03}, "dipole_e_Å": 2.06}, {"state": "the surface with 3 Me₂amd on its Al atom and 3 F fewer", "formula": "Al₄₈C₁₂H₂₇N₆F₁₄₁", "bonded_neighbours_Å": {"Al16": "F101 1.77, F103 1.78, N190 1.94, N209 1.95, N220 2.19"}, "bonds_that_tie_it_to_the_surface_Å": {"Al16": [1.77, 1.78]}, "ligands'_bonds_to_metal_atoms_Å": ["Me₂amd: N190–Al16 1.94, N194–Al18 1.98", "Me₂amd: N205–Al15 1.96, N209–Al16 1.95", "Me₂amd: N220–Al16 2.19, N220–Al36 2.08, N224–Al31 2.02"], "rise_from_its_starting_place_Å": 1.85, "bader_charges_e": {"Al16": 2.58, "N190": -1.41, "N194": -1.37, "N205": -1.4, "N209": -1.41, "N220": -1.44, "N224": -1.39, "sum over the ligands": -2.35}, "gap_eV": {"r²SCAN+rVV10": 4.06, "HSE06-D3(BJ)": 5.06}, "band_edges_from_the_vacuum_eV": {"r²SCAN+rVV10": {"highest_filled": -5.63, "lowest_empty": -1.57}, "HSE06-D3(BJ)": {"highest_filled": -6.21, "lowest_empty": -1.16}}, "dipole_e_Å": 3.38, "positions_Å": "Al15 11.17 7.26 14.91; Al16 10.03 4.40 16.38; Al18 10.85 0.57 14.82; Al31 7.68 7.24 14.74; Al36 7.65 3.84 14.70; F101 10.81 5.52 15.25; F103 9.37 3.42 15.04; N190 11.11 3.07 17.27; C191 12.17 3.68 18.11; C192 10.91 1.76 17.52; C193 11.44 1.21 18.83; N194 10.28 0.94 16.68; C195 9.56 -0.18 17.33; H196 12.34 4.70 17.79; H197 13.11 3.14 17.97; H198 11.92 3.68 19.17; H199 11.22 0.16 18.94; H200 11.05 1.75 19.69; H201 12.52 1.32 18.85; H202 10.19 -1.03 17.57; H203 9.05 0.16 18.23; H204 8.79 -0.56 16.65; N205 11.11 7.67 16.83; C206 11.79 8.93 17.19; C207 10.56 7.02 17.85; C208 10.35 7.77 19.14; N209 10.18 5.73 17.80; C210 9.69 5.17 19.06; H211 11.10 9.79 17.18; H212 12.25 8.89 18.17; H213 12.60 9.12 16.50; H214 11.20 7.64 19.82; H215 9.46 7.42 19.66; H216 10.23 8.83 18.96; H217 9.62 4.09 18.96; H218 10.37 5.38 19.89; H219 8.70 5.55 19.34; N220 7.86 4.40 16.69; C221 7.53 3.20 17.52; C222 7.27 5.57 17.16; C223 6.18 5.47 18.19; N224 7.64 6.74 16.70; C225 7.24 7.91 17.52; H226 8.23 2.41 17.24; H227 7.64 3.41 18.58; H228 6.51 2.85 17.33; H229 5.54 6.34 18.15; H230 6.56 5.35 19.21; H231 5.57 4.60 17.96; H232 7.27 7.66 18.58; H233 7.95 8.71 17.33; H234 6.24 8.27 17.27"}, {"state": "H(Me₂amd)", "formula": "C₄H₁₀N₂", "other_starts_relaxed_by_dft_lie_higher_by_eV": [0.05], "bonded_neighbours_Å": {"H1": "N2 1.00"}, "bader_charges_e": {"H1": 0.39, "N6": -1.24}}, {"state": "HF", "formula": "HF", "bonded_neighbours_Å": {"H1": "F2 0.92"}, "bader_charges_e": {"H1": 0.72, "F2": -0.72}}, {"state": "the surface without its Al atom and 3 F", "formula": "Al₄₇F₁₄₁", "other_starts_relaxed_by_dft_lie_higher_by_eV": [0.11, 0.18, 0.31], "bonded_neighbours_Å": {"F100": "Al14 1.70", "F101": "Al17 1.64", "Al35": "F176 1.64, F146 1.74, F91 1.78, F103 1.85, F141 1.87", "Al15": "F174 1.64, F98 1.77, F97 1.80, F99 1.82, F137 1.84", "Al17": "F101 1.64, F60 1.76, F114 1.81, F64 1.83, F102 1.83", "Al44": "F179 1.64, F171 1.72, F166 1.77, F167 1.85, F172 1.88", "F99": "Al43 1.78, Al15 1.82", "Al43": "F170 1.73, F168 1.75, F172 1.76, F169 1.77, F99 1.78"}, "gap_eV": {"r²SCAN+rVV10": 6.02, "HSE06-D3(BJ)": 7.42}, "dipole_e_Å": 0.46, "positions_Å": "Al15 11.12 7.30 14.75; Al17 10.87 0.34 14.80; Al35 7.53 3.87 14.70; Al43 14.56 7.33 14.50; Al44 14.53 3.80 14.86; F99 12.89 7.02 15.03; F100 10.51 4.28 12.85; F101 11.01 1.89 15.33"}, {"state": "Al(Me₂amd)₃", "formula": "AlC₁₂H₂₇N₆", "bonded_neighbours_Å": {"Al1": "N32 1.99, N6 1.99, N17 1.99, N2 1.99, N36 1.99, N21 1.99, C4 2.42, C34 2.42, C19 2.42"}, "bader_charges_e": {"Al1": 2.55, "N2": -1.42, "N6": -1.42, "N17": -1.42, "N21": -1.42, "N32": -1.42, "N36": -1.42}, "homo_lumo_gap_eV": {"r²SCAN+rVV10": 4.02, "HSE06-D3(BJ)": 4.25}, "positions_Å": "Al1 10.33 9.35 9.61; N2 10.95 10.86 10.74; C3 11.96 11.88 10.86; C4 10.08 10.56 11.69; C5 9.90 11.29 12.98; N6 9.37 9.49 11.34; C7 8.26 9.01 12.12; H8 12.56 11.87 9.96; H9 12.64 11.71 11.71; H10 11.54 12.89 10.97; H11 8.88 11.66 13.06; H12 10.06 10.61 13.82; H13 10.59 12.13 13.07; H14 7.45 9.74 12.21; H15 8.55 8.72 13.14; H16 7.85 8.13 11.63; N17 11.86 9.25 8.34; C18 12.35 9.67 7.06; C19 12.45 8.31 9.07; C20 13.76 7.68 8.71; N21 11.71 8.02 10.13; C22 12.15 7.15 11.19; H23 13.37 10.07 7.10; H24 12.34 8.86 6.32; H25 11.70 10.46 6.68; H26 13.68 7.20 7.73; H27 14.07 6.95 9.44; H28 14.53 8.45 8.62; H29 11.36 7.12 11.95; H30 12.32 6.12 10.86; H31 13.06 7.49 11.68; N32 9.02 10.31 8.46; C33 8.49 11.59 8.10; C34 8.47 9.17 8.08; C35 7.32 9.08 7.13; N36 9.08 8.14 8.65; C37 8.80 6.76 8.33; H38 8.47 11.76 7.02; H39 7.47 11.75 8.47; H40 9.12 12.37 8.54; H41 6.46 9.64 7.52; H42 7.01 8.06 6.94; H43 7.58 9.55 6.17; H44 9.49 6.14 8.90; H45 7.78 6.46 8.60; H46 8.95 6.52 7.27"}, {"state": "AlF₃", "formula": "AlF₃", "bonded_neighbours_Å": {"Al1": "F4 1.63, F3 1.63, F2 1.63"}, "bader_charges_e": {"Al1": 2.6, "F4": -0.87}}, {"state": "the surface without its Al atom and 3 F, with its other metal atoms free to change sites", "formula": "Al₄₇F₁₄₁", "other_starts_relaxed_by_dft_lie_higher_by_eV": [0.34, 0.46, 0.76, 0.89], "bonded_neighbours_Å": {"Al44": "F101 1.77, F100 1.78, F99 1.81, F91 1.90, F102 1.93, F142 1.97", "F102": "Al17 1.89, Al44 1.93", "F99": "Al44 1.81, Al15 1.90", "F100": "Al44 1.78, Al14 1.80", "F101": "Al44 1.77, Al35 1.84", "Al35": "F177 1.63, F175 1.81, F104 1.82, F178 1.83, F101 1.84", "Al16": "F136 1.76, F149 1.78, F105 1.80, F178 1.82, F104 1.82, F103 1.83", "Al33": "F171 1.63, F148 1.77, F147 1.80, F172 1.81, F166 1.89"}, "gap_eV": {"r²SCAN+rVV10": 6.68, "HSE06-D3(BJ)": 8.1}, "dipole_e_Å": 0.27}]}, "run_times": ["r²SCAN+rVV10 relaxation in our DFT code, with the learned potential PET-MAD choosing the steps, 15 runs (188 to 234 atoms): 57 to 769 s each on 16 vCPUs (AMD EPYC, AMD EPYC 9755, Intel Xeon, Intel Xeon 6975P-C).", "r²SCAN+rVV10 single point in our DFT code, with a search for lower electronic states, 15 runs (188 to 234 atoms): 75 to 382 s each on 16 vCPUs (AMD EPYC, AMD EPYC 9755, Intel Xeon, Intel Xeon 6975P-C).", "search for low forms with the learned potential PET-MAD and D3(BJ), 7 runs (188 to 234 atoms): 2,909 to 10,324 s each on 16 vCPUs (AMD EPYC, Intel Xeon).", "search for low forms with the learned potential PET-MAD and D3(BJ), 3 runs (188 to 192 atoms): 2,976 to 3,801 s each on 32 vCPUs (AMD EPYC).", "rev-vdW-DF2 single point in our DFT code, with a search for lower electronic states, 5 runs (188 to 234 atoms): 57 to 199 s each on 16 vCPUs (AMD EPYC, AMD EPYC 9755, Intel Xeon).", "RPBE single point in our DFT code, with a search for lower electronic states, 5 runs (188 to 234 atoms): 40 to 182 s each on 16 vCPUs (AMD EPYC, AMD EPYC 9755, Intel Xeon).", "HSE06-D3(BJ) single point in our DFT code, with a search for lower electronic states, 2 runs (188 to 192 atoms): 16 to 24 s each on one H200.", "ωB97M-V single point in our DFT code, with a search for lower electronic states, 2 runs (188 to 192 atoms): 45 to 52 s each on one H200.", "HSE06-D3(BJ) single point in our DFT code, with a search for lower electronic states, 3 runs (188 to 234 atoms): 23 to 29 s each on one H100.", "ωB97M-V single point in our DFT code, with a search for lower electronic states, 3 runs (188 to 234 atoms): 46 to 62 s each on one H100.", "search for a molecule's low forms with the learned potential OrbMol-v2, 4 runs (2 to 46 atoms): 16 to 192 s each on 8 vCPUs (AMD EPYC, Intel Xeon).", "r²SCAN+rVV10 relaxation of a molecule in our DFT code, with the learned potential OrbMol-v2 choosing the steps, 5 runs (2 to 46 atoms): 12 to 126 s each on 16 vCPUs (AMD EPYC).", "r²SCAN+rVV10 single point of a molecule in our DFT code, with a search for lower electronic states, 4 runs (2 to 16 atoms): 29 to 47 s each on 8 vCPUs (AMD EPYC).", "rev-vdW-DF2 single point of a molecule in our DFT code, with a search for lower electronic states, 3 runs (2 to 16 atoms): 18 to 47 s each on 8 vCPUs (AMD EPYC).", "RPBE single point of a molecule in our DFT code, with a search for lower electronic states, 3 runs (2 to 16 atoms): 9 to 29 s each on 8 vCPUs (AMD EPYC).", "HSE06-D3(BJ) single point of a molecule in our DFT code, with a search for lower electronic states, 2 runs (16 to 46 atoms): 27 to 147 s each on 16 vCPUs (AMD EPYC).", "ωB97M-V single point of a molecule in our DFT code, with a search for lower electronic states (16 atoms): 129 s on 16 vCPUs (AMD EPYC).", "HSE06-D3(BJ) single point of a molecule in our DFT code, with a search for lower electronic states, 2 runs (2 to 4 atoms): 19 to 20 s each on 8 vCPUs (AMD EPYC).", "ωB97M-V single point of a molecule in our DFT code, with a search for lower electronic states, 2 runs (2 to 4 atoms): 63 to 66 s each on 8 vCPUs (AMD EPYC).", "r²SCAN+rVV10 single point of a molecule in our DFT code, with a search for lower electronic states (46 atoms): 91 s on 16 vCPUs (AMD EPYC).", "rev-vdW-DF2 single point of a molecule in our DFT code, with a search for lower electronic states (46 atoms): 65 s on 16 vCPUs (Intel Xeon).", "RPBE single point of a molecule in our DFT code, with a search for lower electronic states (46 atoms): 68 s on 16 vCPUs (Intel Xeon).", "a run of our DFT code that needed more memory (46 atoms): 228 s on 16 vCPUs (Intel Xeon).", "ωB97M-V single point of a molecule in our DFT code, with a search for lower electronic states (46 atoms): 664 s on 32 vCPUs (AMD EPYC 9755).", "r²SCAN+rVV10 single point of the bulk crystal in our DFT code, with a search for lower electronic states (8 atoms): 4 s on 16 vCPUs (AMD EPYC).", "rev-vdW-DF2 single point of the bulk crystal in our DFT code, with a search for lower electronic states (8 atoms): 4 s on 16 vCPUs (AMD EPYC).", "RPBE single point of the bulk crystal in our DFT code, with a search for lower electronic states (8 atoms): 3 s on 16 vCPUs (AMD EPYC).", "HSE06-D3(BJ) single point of the bulk crystal in our DFT code, with a search for lower electronic states (8 atoms): 42 s on 16 vCPUs (AMD EPYC).", "ωB97M-V single point of the bulk crystal in our DFT code, with a search for lower electronic states (8 atoms): 23 s on one H200."]}